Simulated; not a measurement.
{"formula": "Fe6NiPd5", "space_group": "Immm", "property": "electric field gradients and quadrupole couplings", "method": {"name": "r²SCAN", "program": "our DFT code", "known_error": "In our tests on 74 crystals, none a known magnet or with a U, 83 quadrupole couplings lay typically 10% from the measured ones, but small ones can be far off, and in four salts with nearly degenerate d orbitals Fe's Mössbauer splittings were mostly 1.6 to 3 times too large."}, "notes": ["The gradients are for atoms at rest. Vzz is the tensor's principal value of largest size. A coupling is the size of eQVzz/h, for the isotope's tabulated quadrupole moment Q (Stone, IAEA, INDC(NDS)-0833, 2021). A site's number counts its element's sites in the structure's order.", "The gradient at Ni is less sure than the known error says. In our repeats of gradients over 0.3 × 10²¹ V/m² that passed our other checks, our DFT code's and VASP's sizes differed by over a quarter at 17 of 48 sites of Ni and 12 of 44 of Ir, against 4% of all others.", "The gradients are those of the magnetic state, whose order, uneven filling of the orbitals or slight distortion can give a site a gradient or an asymmetry that the structure's symmetry forbids. Where it makes a site's atoms differ, the largest is given. An NQR line leaves out the hyperfine field of that order, which would split it.", "The remaining notes are on the crystal's structure and ground state.", "r²SCAN puts the magnetic metals Cr, Fe and Co too low in energy beside many of their compounds, so one that has been made can seem unstable, most of all where that element is among its competing phases.", "r²SCAN can give a metal moments that are too large, or that the real one lacks, and can choose the wrong order."], "caution": "Some of these results are doubtful; see the notes after them.", "structure": {"cell": {"a": 3.771, "b": 7.458, "c": 11.333}, "sites": [["Fe", "4g", 0, 0.2448, 0], ["Fe", "8l", 0, 0.2534, 0.3368], ["Ni", "2b", 0, 0.5, 0.5], ["Pd", "2c", 0.5, 0.5, 0], ["Pd", "4i", 0, 0, 0.1621], ["Pd", "4j", 0.5, 0, 0.3321]], "relaxed_in": "r²SCAN", "starting_structure": "a calculated one from the Alexandria database"}, "values": {"sites": {"Fe1": {"Vzz_1e21_V_per_m2": 3.79, "asymmetry": 0.14}, "Fe2": {"Vzz_1e21_V_per_m2": 3.18, "asymmetry": 0.11}, "Ni": {"Vzz_1e21_V_per_m2": 0.45, "asymmetry": 0.68, "Vzz_axis": "along b", "isotope": "61Ni", "quadrupole_coupling_size_MHz": 1.75, "highest_NQR_line_MHz": 0.937}, "Pd1": {"Vzz_1e21_V_per_m2": 2.2, "asymmetry": 0.22, "isotope": "105Pd", "quadrupole_coupling_size_MHz": 35.2, "highest_NQR_line_MHz": 10.5}, "Pd2": {"Vzz_1e21_V_per_m2": 1.82, "asymmetry": 0.26, "isotope": "105Pd", "quadrupole_coupling_size_MHz": 29.0, "highest_NQR_line_MHz": 8.59}, "Pd3": {"Vzz_1e21_V_per_m2": 2.36, "asymmetry": 0.19, "isotope": "105Pd", "quadrupole_coupling_size_MHz": 37.7, "highest_NQR_line_MHz": 11.2}}}, "ground_state": {"method": "r²SCAN", "program": "our DFT code", "energy_above_hull_meV_per_atom": 21, "magnetic_order": "ferromagnetic"}, "notes_on_the_results": {"notes": ["At Ni, a coarser mesh of k-points changes the gradient by 6%.", "By Löwdin's projections, Ni's d orbitals hold 8.80 electrons, and dxy + dx²−y² − (dxz + dyz)/2 − dz² is −0.02, with z along the axis of Vzz. These counts move charge from anions to cations, so they compare only between sites with like neighbours, and to about 0.03 electron. A positive imbalance makes Vzz more positive, but uneven p orbitals, which aren't counted, often outweigh it.", "The gradient at Pd1, Pd2 and Pd3 is what is left of large parts that cancel. In our repeats of gradients over 0.3 × 10²¹ V/m² that passed our other checks, our DFT code's and VASP's sizes differed by over a quarter at 3 of 36 sites of Pd and 12 of 55 of Pt.", "At Fe1, Fe2, Pd1, Pd2 and Pd3, a coarser mesh of k-points may change the gradient by up to a quarter, or by 0.04 × 10²¹ V/m² where it is small."]}, "run_times": {"this_property": ["Our DFT code, r²SCAN single point with electric field gradients, 2 runs (12 atoms, spin-polarised): 46 s (540 k-points) and 1.7 min (1,152 k-points) on 16 vCPUs (AMD EPYC).", "Our DFT code, r²SCAN single point (12 atoms, 540 k-points, spin-polarised): 65 s on 16 vCPUs (AMD EPYC).", "Together these used 57 vCPU-minutes."]}}